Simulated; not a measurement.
{"formula": "CuMgVO4", "space_group": "Cmcm", "property": "electric field gradients and quadrupole couplings", "method": {"name": "r²SCAN", "program": "dft", "known_error": "In our tests on 74 crystals, 83 quadrupole couplings of various elements lay typically 10% from the measured ones, and within 25% four times in five, though small ones can be far off."}, "notes": ["The gradients are for atoms at rest. Vzz is the tensor's principal value of largest size. A coupling is the size of eQVzz/h, for the isotope's tabulated quadrupole moment Q (Stone, IAEA, INDC(NDS)-0833, 2021). A site's number counts its element's sites in the structure's order.", "The remaining notes are on the crystal's structure and ground state.", "r²SCAN binds monovalent Cu in oxides too weakly against divalent Cu and the metal, by about 0.1 eV for each Cu atom in our test against measurement. So it makes Cu₂O unstable against CuO and Cu, though the real one is stable.", "r²SCAN puts Cu's and Ag's filled d levels too high, so such a compound's gap is typically 0.8 to 1.5 eV too narrow, and can close."], "caution": "Some of these results are doubtful; see the notes after them.", "values": {"sites": {"Cu": {"Vzz_1e21_V_per_m2": -5.8, "asymmetry": 0.85, "Vzz_axis": "along c", "isotope": "63Cu", "quadrupole_coupling_size_MHz": 30.9, "highest_NQR_line_MHz": 17.2}, "Mg": {"Vzz_1e21_V_per_m2": -0.33, "asymmetry": 0.51, "isotope": "25Mg", "quadrupole_coupling_size_MHz": 1.57, "highest_NQR_line_MHz": 0.449}, "V": {"Vzz_1e21_V_per_m2": -0.52, "asymmetry": 0.34, "isotope": "51V", "quadrupole_coupling_size_MHz": 0.656, "highest_NQR_line_MHz": 0.139}, "O1": {"Vzz_1e21_V_per_m2": 2.81, "asymmetry": 0.95, "isotope": "17O", "quadrupole_coupling_size_MHz": 1.74, "highest_NQR_line_MHz": 0.464}, "O2": {"Vzz_1e21_V_per_m2": -2.68, "asymmetry": 0.51, "isotope": "17O", "quadrupole_coupling_size_MHz": 1.66, "highest_NQR_line_MHz": 0.476}}}, "structure": {"cell": {"a": 5.7, "b": 8.625, "c": 6.245}, "sites": [["Cu", "4c", 0, 0.3363, 0.25], ["Mg", "4a", 0, 0, 0], ["V", "4c", 0, 0.6436, 0.25], ["O", "8f", 0, 0.2412, 0.5299], ["O", "8g", 0.2479, 0.0231, 0.25]], "relaxed_in": "r²SCAN", "starting_structure": "a calculated one from the Materials Project"}, "ground_state": {"method": "r²SCAN", "program": "dft", "energy_above_hull_meV_per_atom": 19, "magnetic_order": "none"}, "notes_on_the_results": {"notes": ["By Löwdin's projections, Cu's d orbitals hold 9.71 electrons, and dxy + dx²−y² − (dxz + dyz)/2 − dz² is +0.04, with z along the axis of Vzz. These counts move charge from anions to cations, so they compare only between sites with like neighbours, and to about 0.03 electron. A positive imbalance makes Vzz more positive, but uneven p orbitals, which aren't counted, often outweigh it.", "Where the asymmetry is near 1, Vzz's sign and axis say little."]}, "run_times": {"this_property": ["r²SCAN single point with electric field gradients (14 atoms, 294 k-points): 24 s on 4 vCPUs (AMD EPYC).", "r²SCAN single point (14 atoms, 294 k-points): 12 s on 4 vCPUs (AMD EPYC).", "Together these used 2.4 vCPU-minutes."]}}